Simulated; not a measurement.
{"formula": "Sr5Cu2N4", "space_group": "P4/ncc", "property": "relaxed structure and formation energy", "method": {"name": "r²SCAN", "program": "dft", "known_error": "On compounds other than oxides and halides in our tests, it missed measured formation enthalpies by 0.06 eV per atom and volumes by 1.6% on average. Its competing phases and elements may have used any of our builds. Put on one zero, their energies agreed within 0.13 meV per atom in nine of ten, but about one magnetic run in fifty ended in another state."}, "notes": ["A learned potential took the relaxation's first steps, and DFT finished it. No distortion of lower symmetry was looked for, except any that an order of spins or orbitals brings, so the crystal may be unstable against one.", "The hull is built from a list of measured and predicted phases of these elements, in the same method. Most of those were relaxed by a learned potential and then loosely by DFT, which in a few left the potential's cell as it was.", "In our tests the cohesive energies of 22 transition metals missed by 0.4 eV per atom on average, and a compound carries its elements' errors in proportion.", "A label such as Sr1 counts that element's sites, in the structure's order.", "The formation energy is relative to fcc Sr (ferromagnetic in r²SCAN, unlike the real metal; the moments lower that metal by about 8 meV per Sr atom), fcc Cu and N₂ molecules.", "Our list of phases has no other structure of this formula, so none was compared."], "caution": "Some of these results are doubtful; see the notes after them.", "structure": {"origin_choice": 2, "cell": {"a": 8.604, "c": 12.569}, "sites": [["Sr", "4c", 0.25, 0.25, 0.1453], ["Sr", "16g", 0.0765, 0.6329, 0.0942], ["Cu", "8f", 0.0923, 0.9077, 0.25], ["N", "16g", 0.0504, 0.6402, 0.8907]], "relaxed_in": "r²SCAN", "before_relaxation": {"source": "a guess, made by putting other elements into another crystal's structure, and relaxing or resizing it with learned potentials", "space_group": "P4/ncc", "origin_choice": 2, "cell": {"a": 8.592, "c": 12.557}, "sites": [["Sr", "4c", 0.25, 0.25, 0.1425], ["Sr", "16g", 0.0748, 0.6338, 0.095], ["Cu", "8f", 0.0938, 0.9062, 0.25], ["N", "16g", 0.0504, 0.6408, 0.8908]]}}, "values": {"formation_energy_eV_per_atom": -0.618, "energy_above_hull_meV_per_atom": 9, "cohesive_energy_eV_per_atom": 3.88, "band_gap_eV": 0.19, "gap_is_direct": true, "least_direct_gap_eV": 0.19, "density_g_per_cm3": 4.43, "volume_Å3_per_atom": 21.15, "magnetic_order": "none", "dimensions_of_bonding": 3, "is_polar": false, "nearest_neighbours_Å": {"Cu–N": 1.85, "Sr–N": 2.55}, "neighbours": {"Sr1": "4 N at 2.79 Å [SrN₄ square]", "Sr2": "4 N at 2.55 to 2.79 Å [SrN₄, with angles of 93 to 164°]", "Cu": "2 N at 1.85 Å (178° apart)", "N": "1 Cu at 1.85 Å and 5 Sr at 2.55 to 2.79 Å"}, "shortest_distances_of_other_pairs_Å": {"Sr–Cu": 3.07, "Sr–Sr": 3.48, "Cu–Cu": 3.84}, "lowest_mixture_of_other_formulas": [{"formula": "Sr6Cu3N5", "space_group": "P4_2mc", "share_of_atoms": 0.849, "formation_energy_eV_per_atom": -0.617, "structure_is_from": "the Materials Project"}, {"formula": "Sr2N", "space_group": "R-3m", "share_of_atoms": 0.091, "formation_energy_eV_per_atom": -0.683, "structure_is_from": "the Materials Project"}, {"formula": "SrN", "space_group": "C2/m", "share_of_atoms": 0.061, "formation_energy_eV_per_atom": -0.679, "structure_is_from": "the Materials Project"}], "energy_above_that_mixture_meV_per_atom": 9}, "notes_on_the_results": {"notes": ["With a gap as narrow as this crystal's, r²SCAN can put the wrong valley lowest, as it does in Ge.", "Through its 4 N, Sr1 shares edges with 4 Sr, and corners with 8 Sr (Sr–N–Sr 105 to 170°). Through its 4 N, Sr2 shares edges with 5 Sr, and corners with 6 Sr (Sr–N–Sr 103 to 170°). That count leaves out Cu.", "The relaxed crystal is itself among the listed phases, one built by analogy with a form of Sr₅Co₂N₄.", "No moments survive from a start with parallel spins.", "The band gap is direct, at Γ. The valence bands are as high at a point near k = (0, 0, 0.22), to within 0.01 eV. Here k is in the reciprocal axes of the conventional cell.", "In r²SCAN, a gap as narrow as this crystal's is often half the real one, or less."]}, "run_times": {"relaxation_and_ground_state": ["The learned potential PET-MAD, first guess at the structure, which DFT may not use (44 atoms): 14 s on 4 vCPUs (AMD EPYC).", "r²SCAN single point, 4 runs (44 atoms): from 12 s (36 k-points) to 21 s (64 k-points) on 16 vCPUs (AMD EPYC), summing to 71 s.", "r²SCAN single point (44 atoms, 18 k-points, light settings): 23 s on 4 vCPUs (AMD EPYC).", "r²SCAN relaxation (44 atoms, 36 k-points, 4 steps): 26 s on 16 vCPUs (AMD EPYC).", "r²SCAN single point with band energies, 2 runs (44 atoms, 36 k-points): 34 s (bands at 23 k-points) and 39 s (bands at 42 k-points) on 16 vCPUs (AMD EPYC).", "Together these used 48 vCPU-minutes."]}}